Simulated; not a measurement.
{"title": "Cu dissolved in Ru₂Al₃", "series": ["Cu in intermetallic compounds, on a host atom's site", "Guests in Ru₂Al₃, on the Al site", "Guests in Ru₂Al₃, on the Ru site"], "method": "Plane-wave PAW DFT in our DFT code, in a neutral periodic cell of the ideal crystal, of fixed size, at 0 K, with no zero-point energy or spin–orbit coupling. The learned potential PET-MAD-S 1.6 proposed starting structures, and gives none of the values. r²SCAN relaxed them with quicker settings: a 2×2×2 k-mesh, a smearing of 0.2 eV, coarser grids, larger cores for a host's late metals, and plane waves that fade out around 390 eV. r²SCAN's energies are single points at those structures, on a 5×5×5 mesh (interpolated from a coarser one) with that cutoff at 450 eV and a search for lower electronic and magnetic states, and are extrapolated from a smearing of 0.1 eV to none. PBEsol, RPBE and optB86b-vdW gave single points on the coarse mesh, with spin only where r²SCAN has moments and with those structures stretched to each one's own lattice, and take r²SCAN's correction for the mesh.", "definitions": "A solution energy is that of putting one guest atom in the crystal, and is positive where that costs energy. The guest comes from face-centred cubic Cu. A removed host atom goes to a reservoir at either of two limits. Each is where the host meets that pure element (hexagonal close-packed Ru; face-centred cubic Al) or, if that comes first, where the other element's vacancies cost nothing. Each method has its own limits, which are named as in r²SCAN. These are outer bounds, which ignore antisites, the host's other compounds and any that the guest would form. A relaxation volume is by how much the defect would swell the crystal at a fixed shape (which the bulk modulus also assumes), from the cell's pressure. The strain energy is roughly what that swelling would take off the solution energy, and hasn't been taken off. A route's highest saddle includes the making of any vacancy, and so is its activation energy in equilibrium, along its easiest direction. Routes and sites that aren't listed aren't compared, and may be lower.", "known_errors": "These solution energies haven't been checked against measurements. In compounds, activation energies were on average 51% off the measured ones, and 9 of 10 were too high. That misses our mark for the values. In tests, a final mesh 1.6 times as dense moved 9 solution energies by 0.03 eV on average (0.9% of their size, and 0.06 eV at most). Cells of twice the size moved 15 solution energies by 0.05 eV on average (1.4% of their size, and 0.19 eV at most). VASP in our DFT code's place moved 9 solution energies by 0.01 eV on average (0.3% of their size, and 0.03 eV at most).", "doubts": ["Some of these results are doubtful; see the notes after them."], "host": {"name": "Ru₂Al₃", "structure": "Os₂Al₃ type", "space_group": "I4/mmm (139)", "r²SCAN lattice constants, Å": [3.077, 3.077, 14.287], "r²SCAN bulk modulus, GPa": 194, "supercell": "125 sites, at least 13.01 Å from their images", "formation energy, eV per atom": {"r²SCAN": -0.77, "PBEsol": -0.67, "RPBE": -0.67, "optB86b-vdW": -0.67}, "r²SCAN mean Bader charges, e": {"Ru": -2.96, "Al": 1.98}, "r²SCAN chemical potentials, in eV from the pure elements'": {"Ru-rich": {"Ru": 0.0, "Al": -1.28}, "Al-rich": {"Ru": -1.91, "Al": 0.0}}}, "sites": {"on the Ru site": {"solution energy, eV": {"against pure Ru": {"r²SCAN": 1.21, "PBEsol": 1.07, "RPBE": 1.12, "optB86b-vdW": 1.13}, "Ru-rich": {"r²SCAN": 1.21, "PBEsol": 1.07, "RPBE": 1.12, "optB86b-vdW": 1.13}, "Al-rich": {"r²SCAN": -0.7, "PBEsol": -0.61, "RPBE": -0.56, "optB86b-vdW": -0.54}}, "agreement": "r²SCAN, PBEsol, RPBE and optB86b-vdW put its value against pure Ru from 1.07 to 1.21 eV, a spread of 12% of r²SCAN's value.", "in r²SCAN": {"guest's nearest atoms' distances, Å": {"Al": [2.58, 2.58, 2.58, 2.58, 2.69, 2.69, 2.69, 2.69, 3.04], "Ru": [2.86, 3.02, 3.02, 3.02, 3.02]}, "guest's Bader charge, e": -1.0, "guest's Bader volume, Å³": 16.6, "guest's moment, μB": 0.0, "relaxation volume, Å³": 0.2, "those distances in the perfect crystal, Å": {"Al": [2.51, 2.51, 2.51, 2.51, 2.65, 2.65, 2.65, 2.65, 2.86], "Ru": [3.02, 3.08, 3.08, 3.08, 3.08]}, "guest's distance from the site, Å": 0.08, "largest move of a host atom, Å": 0.1, "strain energy of the fixed cell, eV": 0.0, "atoms around the guest (x y z from it, Å)": "Al -1.55 1.55 1.36; Al 1.55 -1.55 1.36; Al 1.55 1.55 1.36; Al -1.55 -1.55 1.36; Al -1.59 -1.59 -1.47; Al -1.59 1.59 -1.47; Al 1.59 -1.59 -1.47; Al 1.59 1.59 -1.47; Ru 0.00 0.00 -2.86; Ru 0.00 -3.02 0.08; Ru -3.02 0.00 0.07; Ru 3.02 0.00 0.08; Ru 0.00 3.02 0.08; Al 0.00 0.00 3.04"}}, "on the Al site": {"solution energy, eV": {"against pure Al": {"r²SCAN": 1.84, "PBEsol": 1.66, "RPBE": 1.63, "optB86b-vdW": 1.64}, "Ru-rich": {"r²SCAN": 0.57, "PBEsol": 0.54, "RPBE": 0.51, "optB86b-vdW": 0.52}, "Al-rich": {"r²SCAN": 1.84, "PBEsol": 1.66, "RPBE": 1.63, "optB86b-vdW": 1.64}}, "agreement": "r²SCAN, PBEsol, RPBE and optB86b-vdW put its value against pure Al from 1.63 to 1.84 eV, a spread of 11% of r²SCAN's value.", "in r²SCAN": {"guest's nearest atoms' distances, Å": {"Al": [2.53, 2.53, 2.53, 2.53, 2.94, 3.06, 3.06, 3.06, 3.06], "Ru": [2.61, 2.61, 2.61, 2.61, 2.86]}, "guest's Bader charge, e": -0.53, "guest's Bader volume, Å³": 13.5, "guest's moment, μB": 0.0, "relaxation volume, Å³": -2.6, "those distances in the perfect crystal, Å": {"Ru": [2.51, 2.51, 2.51, 2.51, 2.86], "Al": [2.7, 2.7, 2.7, 2.7, 2.77, 3.08, 3.08, 3.08, 3.08]}, "guest's distance from the site, Å": 0.17, "largest move of a host atom, Å": 0.17, "strain energy of the fixed cell, eV": 0.0, "atoms around the guest (x y z from it, Å)": "Al -1.48 1.48 -1.43; Al 1.48 1.48 -1.43; Al -1.48 -1.48 -1.43; Al 1.48 -1.48 -1.43; Ru -1.53 1.53 1.46; Ru -1.53 -1.53 1.46; Ru 1.53 1.53 1.46; Ru 1.53 -1.53 1.46; Ru 0.00 0.00 -2.86; Al 0.00 0.00 2.94; Al 3.06 0.00 0.19; Al 0.00 3.06 0.19; Al -3.06 0.00 0.19; Al 0.00 -3.06 0.19", "each Wyckoff site's energy over the lowest, with the quicker settings, eV": [["2a", 0.3], ["4e", 0.0]]}}}, "compared": {"Ru-rich": {"lowest of these sites": {"r²SCAN": "Al site", "PBEsol": "Al site", "RPBE": "Al site", "optB86b-vdW": "Al site"}, "each route's highest saddle over the guest on its lowest site, eV": {"by Ru vacancies": {"r²SCAN": 6.3, "PBEsol": 5.92, "RPBE": 5.69, "optB86b-vdW": 5.84}, "by Al vacancies": {"r²SCAN": 2.91, "PBEsol": 2.85, "RPBE": 2.55, "optB86b-vdW": 2.66}}, "lowest of these routes": {"r²SCAN": "by Al vacancies", "PBEsol": "by Al vacancies", "RPBE": "by Al vacancies", "optB86b-vdW": "by Al vacancies"}}, "Al-rich": {"lowest of these sites": {"r²SCAN": "Ru site", "PBEsol": "Ru site", "RPBE": "Ru site", "optB86b-vdW": "Ru site"}, "each route's highest saddle over the guest on its lowest site, eV": {"by Ru vacancies": {"PBEsol": 3.72, "RPBE": 3.39, "optB86b-vdW": 3.55}, "by Al vacancies": {"r²SCAN": 6.73, "PBEsol": 6.24, "RPBE": 5.87, "optB86b-vdW": 5.95}}, "lowest of these routes": {"r²SCAN": "by Ru vacancies", "PBEsol": "by Ru vacancies", "RPBE": "by Ru vacancies", "optB86b-vdW": "by Ru vacancies"}}}, "notes_on_the_results": {"doubts": ["The route by Ru vacancies has doubts, which its own record lists.", "The route by Al vacancies has doubts, which its own record lists."]}, "run_times": ["r²SCAN relaxation of the perfect supercell, in our DFT code (125 atoms): 48 s on 16 vCPUs (AMD EPYC).", "r²SCAN single points at the full cutoff, on the fine mesh with a search for lower electronic states, and on the coarse mesh, in our DFT code, 3 runs (125 atoms): 29 to 33 s each on one H100.", "single points in PBEsol, RPBE, optB86b-vdW, in our DFT code, 3 runs (125 atoms): 10 to 13 s each on one H100.", "relaxations of a reference crystal or molecule in each functional, in our DFT code, 8 runs (1 to 5 atoms): 5 to 53 s each on 8 vCPUs (AMD EPYC).", "a search for single sites' forms with the learned potential PET-MAD-S 1.6, which only proposes structures, 2 runs (125 atoms): 108 to 148 s each on 4 vCPUs (AMD EPYC, Intel Xeon).", "r²SCAN relaxations of one site, in our DFT code, 2 runs (125 atoms): 59 to 105 s each on 8 vCPUs (AMD EPYC 9755)."]}